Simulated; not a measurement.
{"title": "A matched pair for the selective deposition of Ru: Ru(tmm)(CO)₃, with no inhibitor, on H-terminated Si(110) and on SiO₂", "precursor": "Ru(tmm)(CO)₃ [tricarbonyl(trimethylenemethane)ruthenium]", "co-reactant": "H₂ [hydrogen]", "series": ["Selective deposition: Ru(tmm)(CO)₃ [tricarbonyl(trimethylenemethane)ruthenium], with no inhibitor, on two surfaces. The first is each member in turn, and the second is amorphous SiO₂ with 4.1 OH per nm²", "Selective deposition: each precursor, with no inhibitor, on two surfaces. The first is Si(110), with one H on each top Si atom, and the second is amorphous SiO₂ with 4.1 OH per nm²"], "method": "Plane-wave PAW DFT, on periodic slabs. Learned potentials quenched any glass and proposed the poses and paths, and r²SCAN+rVV10 refined the lowest, so it gives the structures, bond lengths and charges. The other functionals' energies are single points on those structures, with hybrids only where the slab has a gap. A lower pose or path may exist, and only a few sorts of first reaction were searched.", "known_errors": "Such calculations failed our test of whether they predict a measured selectivity. A kinetic rule, which we fixed beforehand, turned their energies into a call of growth on one surface, on the other, or with no selectivity. It was right for 22 of 50 published cases (44%), where always saying “no selectivity” is right for 25. Of the 25 selective cases it got 6 and had 3 backwards, and it called 9 of the other 25 selective. Where all the functionals agreed it was right for 19 of 38. On 24 further cases it got 11, as does that same guess. This tests the slabs, the energies and that rule together, and says nothing of any one energy's accuracy. The simpler comparisons of rates that are given here weren't tested themselves, and neither they nor the methods' agreement should be read as a forecast of whether or where a film grows. Each surface is one small, ideal patch, which is taken to stay as it is. A rate is that of the most reactive site that was found, however scarce, so a face with few such sites can seem as reactive as one with many. Steps, grain boundaries, dirt, later reactions, the precursor's decomposition in the gas and the growth of nuclei are left out, so a ratio of first steps' rates isn't a film's selectivity. This method's transition states missed our check against measurements: r²SCAN+rVV10 put 18 of 19, mostly of small molecules on silicon and metals, lower against the gas than experiments do, and was off by 0.38 eV on average (76% of their mean size, or 3.7 decades in a rate at 250 °C), and rev-vdW-DF2 by 0.30 eV (59%). A second check judged r²SCAN+rVV10's mean errors by pass marks that we fixed beforehand. Its measurements are mostly of small molecules, and its desorptions mostly of weakly bound ones, near 200 K. The 55 free-energy barriers to desorption from metals were 22% off, mostly too high, which passes, but is no better than guessing one value for all (rev-vdW-DF2 was 30% off, mostly too low, and misses). Without Au and Ag r²SCAN+rVV10's error is 32%, which would miss. The 31 on bare oxides and graphite were 18% off, which passes (rev-vdW-DF2 was 29% off, and misses). The 20 prefactors of desorption were 1.5 decades off, mostly too high, which only just passes, but is no better than guessing one value for all. The 16 free-energy barriers to a first reaction on metals were 26% off, mostly too low, which misses (rev-vdW-DF2 was 26% off, mostly too low, and misses). The 14 free-energy barriers to a layer's decomposition on metals were 51% off, mostly too high, which misses, and is no better than guessing one value for all (rev-vdW-DF2 was 50% off, and misses). The worst was four times too high, in a perfect layer that left its fragments no free site, and 3 more layers gave no value. The 10 chances that a precursor reacts at a collision were 4.2 decades off, too high in 8, which misses, and is no better than guessing one value for all (rev-vdW-DF2 was 4.0 decades off, too high in 8, and misses). About half of those references are our estimates from the dose that saturates a face, whereas the calculation is for its best site. The 12 chances that H₂ or CH₄ reacts at a collision with a metal were 1.6 decades off, too high in 12, which passes (rev-vdW-DF2 was 1.0 decades off, too high in 10, and passes). The 43 full layers' densities were 27% off, which misses. On metals the outcome was right for 42 of 43 molecules that react on heating, and 18 of 27 that leave whole, which misses. Another 5 of its slowest cases hadn't ended. No rate was checked for a precursor of Mo, Ru or Hf, on a native oxide, or for any precursor on a layer. The SiO₂ slab isn't in its lowest form. The values here count from the slab as it was prepared, unless they say otherwise.", "definitions": "Energies are electronic ones, in eV, with no zero-point term. A binding energy, a top and a reaction energy count from the surface and the molecule apart, and are negative where they lie lower. A reaction's top is its highest saddle, or what stands in for one, and its products may lie higher still. Its barrier is that top above the whole molecule's bound state, as it's given. No barrier was searched between that state and the gas or a path's start, so the desorption barrier is taken as the binding's size. A reaction's values are those of the site where its path was followed, and its product may lie lower at another. A table of the fastest reaction's rates takes each method's own fastest at each temperature. A star marks what is bound to the surface, and ·H a molecule or ligand that has taken up a hydrogen.", "rates": {"about": "Rates are by transition-state theory, from each named method's energies on r²SCAN+rVV10's structures, with a value for each temperature. The spread is the range of the methods' logarithms. rev-vdW-DF2 and optB88-vdW are close kin, so their agreement shows little. Gases are ideal, with their translation, rigid rotation, symmetry number and spin. Calculated vibrations are r²SCAN+rVV10's harmonic ones, of the whole molecule and of the surface's light atoms that it engages. A small imaginary one counts as real, and any under 50 cm⁻¹ is raised to that. Estimated vibrations come from a rule of ours, which turns a gas's rigid motions into soft vibrations and is fitted to calculated ones, so their prefactors are only typical ones. On 919 calculated states, most of them outside that fit, it misses the free energy's thermal part by 12% on average (about 13-fold in a rate at 280 °C), and by far more with bulky ligands, so it's shifted to match a like calculated state where there is one. Where H₂ meets a precursor's fragment, the estimate for a top or an added product is instead the median of the like calculated ones, which misses those by 7% on average. Every site is taken to cover 0.2 nm², to match the calculated one, to ignore its neighbours and to trap each molecule that strikes it while it's empty. Desorption follows from that by detailed balance. “At once” marks a constant over kT/h, about 10¹³ s⁻¹, where this theory fails and no spread is given. A reaction's rate is how fast an unreacted site is converted for good, if that were its only reaction. A product can fall back until its by-product leaves, or until a further step uses it up, which is assumed to take a second. Only the time that a site spends unreacted is counted, so a rate can exceed that step's. The rate includes the wait for a molecule, so it can't exceed the collisions, and methods that all reach that limit may still differ on the barrier. Tunnelling, other conformers and a weakly bound molecule's free gliding are left out, so the spread isn't the whole error. These are single steps on an ideal face, and not rates of growth.", "celsius": [150, 250, 350], "pressures_Pa": {"precursor": 10, "co-reactant": 100}}, "surfaces": {"H-terminated Si(110)": {"is": "Si(110), with one H on each top Si atom", "slab's_band_edges_from_the_vacuum_eV": {"r²SCAN+rVV10": {"highest_filled": -5.3, "lowest_empty": -3.23}, "HSE06-D3(BJ)": {"highest_filled": -5.52, "lowest_empty": -3.02}}}, "SiO₂": {"is": "amorphous SiO₂ with 4.1 OH per nm²", "note": "This is one patch of 1.5 nm² of one glass, whose sites differ from each other and from other patches'. It has strained small rings, and hollows about 5 Å deep.", "its_form_here": "These are the values of another form of the surface, 0.02 eV below the prepared one in r²SCAN+rVV10, to which it relaxed once a molecule was taken off.", "slab's_band_edges_from_the_vacuum_eV": {"r²SCAN+rVV10": {"highest_filled": -7.92, "lowest_empty": -1.73}, "HSE06-D3(BJ)": {"highest_filled": -8.86, "lowest_empty": -1.55}}}}, "precursor_on_the_clean_surfaces": {"H-terminated Si(110)": {"cell": "1.25 nm², 84 atoms before the gas, 2×2 k-points and 540 eV", "whole_molecule": {"held_by": "no bond or hydrogen bond, going by distances", "shortest_distances_Å": {"its O to the face's Si": 3.54}, "binding_energy_eV": {"r²SCAN+rVV10": -0.37, "rev-vdW-DF2": -0.35, "optB88-vdW": -0.5, "HSE06-D3(BJ)": -0.45, "ωB97M-V": -0.44, "spread": "0.15 eV (41%)"}, "vibrations": "calculated", "desorption": {"log10_rate_constant_per_second": {"r²SCAN+rVV10": ["at once", "at once", "at once"], "rev-vdW-DF2": ["at once", "at once", "at once"], "optB88-vdW": [12.1, 13.0, "at once"], "HSE06-D3(BJ)": [12.7, "at once", "at once"], "ωB97M-V": [12.8, "at once", "at once"]}}}, "fastest_reaction_by_r²SCAN+rVV10_at_250_C": {"equation": "Si–H* + Ru(tmm)(CO)₃ → Si–Ru(CO)₃(tmm·H)*", "doubts": ["Some of these results are doubtful; see the notes after them."], "sort": "addition of the face's Si–H to its tmm ligand and its Ru", "lengths_at_its_top_Å": {"Si–H, parting": 1.88, "H–C, forming": 1.39, "Ru–Si, forming": 4.05}, "barrier_eV": {"r²SCAN+rVV10": 1.66, "rev-vdW-DF2": 1.61, "optB88-vdW": 1.66, "HSE06-D3(BJ)": 1.66, "ωB97M-V": 2.09, "spread": "0.48 eV (29%)"}, "top_eV": {"r²SCAN+rVV10": 1.29, "rev-vdW-DF2": 1.25, "optB88-vdW": 1.15, "HSE06-D3(BJ)": 1.22, "ωB97M-V": 1.65, "spread": "0.50 eV (39%)"}, "reaction_energy_eV": {"r²SCAN+rVV10": -0.8, "rev-vdW-DF2": -0.69, "HSE06-D3(BJ)": -0.97, "ωB97M-V": -1.0}, "vibrations": "calculated and estimated", "log10_prefactor_per_second_at_250_C": 13.1, "notes_on_the_results": {"doubts": ["A constrained structure stands in for its transition state, so its rate is rough.", "Its reaction energy is that of a lower form of the product, to which no way was calculated."]}}, "log10_rate_of_the_fastest_reaction_per_site_per_second": {"r²SCAN+rVV10": [-15.1, -12.1, -10.1], "rev-vdW-DF2": [-14.6, -11.8, -10.0], "optB88-vdW": [-13.4, -10.8, -9.1], "HSE06-D3(BJ)": [-14.1, -11.4, -9.5], "ωB97M-V": [-15.3, -12.3, -10.3], "spread": [1.9, 1.5, 1.2]}, "other_reactions": [{"equation": "Ru(tmm)(CO)₃ → Ru(tmm)(CO)₂* + CO", "r²SCAN+rVV10": {"top_eV": 1.46, "reaction_energy_with_the_by_product_in_the_gas_eV": 0.77}}]}, "SiO₂": {"cell": "1.45 nm², 101 atoms before the gas, 1×1 k-points and 540 eV", "whole_molecule": {"held_by": "1 hydrogen bond between its O and the face's H", "shortest_distances_Å": {"its O to the face's H": 2.04}, "bader_charge_of_the_bound_molecule_e": 0.04, "binding_energy_eV": {"rev-vdW-DF2": -0.73, "optB88-vdW": -1.06, "HSE06-D3(BJ)": -0.93, "ωB97M-V": -0.89}, "vibrations": "calculated", "desorption": {"log10_prefactor_per_second_at_250_C": 17.6, "log10_rate_constant_per_second": {"r²SCAN+rVV10": [8.8, 10.5, 11.6], "rev-vdW-DF2": [10.3, 11.7, 12.7], "optB88-vdW": [6.3, 8.5, 9.9], "HSE06-D3(BJ)": [7.9, 9.8, 11.0], "ωB97M-V": [8.4, 10.2, 11.4], "spread": [4.0, 3.2, 2.8]}}}, "fastest_reaction_by_r²SCAN+rVV10_at_250_C": {"equation": "O–H* + Ru(tmm)(CO)₃ → O–Ru(CO)₃(tmm·H)*", "doubts": ["Some of these results are doubtful; see the notes after them."], "sort": "addition of the face's O–H to its tmm ligand and its Ru", "lengths_at_its_top_Å": {"O–H, parting": 1.51, "H–C, forming": 1.3, "Ru–O, forming": 3.41}, "bader_charge_of_the_gas's_atoms_at_its_end_e": 0.73, "barrier_eV": {"r²SCAN+rVV10": 1.03, "rev-vdW-DF2": 0.96, "optB88-vdW": 0.96, "HSE06-D3(BJ)": 1.05, "ωB97M-V": 1.02, "spread": "0.09 eV (9%)"}, "top_eV": {"r²SCAN+rVV10": 0.17, "rev-vdW-DF2": 0.24, "optB88-vdW": -0.1, "HSE06-D3(BJ)": 0.12, "ωB97M-V": 0.13, "spread": "0.34 eV (200%)"}, "reaction_energy_eV": {"r²SCAN+rVV10": -1.23, "rev-vdW-DF2": -1.05, "optB88-vdW": -1.39, "HSE06-D3(BJ)": -1.19, "ωB97M-V": -1.33, "spread": "0.34 eV (28%)"}, "vibrations": "calculated", "log10_prefactor_per_second_at_250_C": 12.0, "notes_on_the_results": {"doubts": ["By r²SCAN+rVV10 at 250 °C its product mostly falls back, so its rate rests on the assumed further step, and would be higher if that is quicker.", "Its reaction energy is that of a lower form of the product, to which no way was calculated."]}}, "log10_rate_of_the_fastest_reaction_per_site_per_second": {"r²SCAN+rVV10": [-3.4, -3.8, -5.5], "rev-vdW-DF2": [-4.3, -5.5, -6.9], "optB88-vdW": [-0.3, -2.2, -4.2], "HSE06-D3(BJ)": [-2.8, -4.1, -5.8], "ωB97M-V": [-3.0, -3.0]}, "other_reactions": [{"equation": "Ru(tmm)(CO)₃ → Ru(tmm)(CO)₂* + CO", "doubts": ["Some of these results are doubtful; see the notes after them."], "r²SCAN+rVV10": {"top_eV": 1.03, "reaction_energy_with_the_by_product_in_the_gas_eV": 0.93}, "notes_on_the_results": {"doubts": ["Its saddle is very loose, or another motion's."]}}]}}, "comparison": {"about": "These are calculated steps on ideal slabs, and no forecast of whether or where a film grows, even where the methods agree. A rule that we built on such steps called 22 of 50 published cases of selective deposition rightly (44%), where always saying “no selectivity” gets 25. What follows comes from the same states as the rates above. The precursor's uptake is how often an empty site gains it for at least a second. Where the bound molecule stays that long, every collision is assumed to count, less any that a calculated saddle before that state turns back. Otherwise it's the collisions times the chance of its likeliest reaction that leaves its central atom there. It has a range where a product can fall back or carry that atom off, or where the whole molecule, if it ignored its neighbours, would fill most sites but leaves within a second, as the further step that uses that state up takes a second or no time. Where r²SCAN+rVV10 has a by-product leave within that second, its calculated exit is the further step, and gives no range.", "log10_of_the_precursor's_uptake_on_H-terminated Si(110)_over_that_on_SiO₂": {"r²SCAN+rVV10": [-11.7, -8.3, "-7.3 to -4.7"], "rev-vdW-DF2": [-10.3, "-8.0 to -6.3", "-6.6 to -3.1"], "optB88-vdW": [-13.1, "-10.3 to -8.6", "-8.4 to -4.9"], "HSE06-D3(BJ)": [-11.3, "-8.8 to -7.3", "-7.0 to -3.7"], "ωB97M-V": [-12.4, -9.3, "-7.8 to -5.6"], "spread": [2.8, 3.0, 2.5]}, "at_250_C": "By r²SCAN+rVV10, on H-terminated Si(110) the precursor is taken up by reacting (Si–H* + Ru(tmm)(CO)₃ → Si–Ru(CO)₃(tmm·H)*), at under 10^-10 s⁻¹. On H-terminated Si(110) the top is no saddle, so the rate is rough. On SiO₂ the precursor is taken up by reacting (O–H* + Ru(tmm)(CO)₃ → O–Ru(CO)₃(tmm·H)*), at about 10^-4 s⁻¹. Its calculated uptake is at least tenfold faster on SiO₂ by all 5 methods."}, "run_times": {"about": "Measured hours of all the calculations that this pair draws on, most of which other records share. A card is a GPU.", "programs": ["dft", "dft", "PET-MAD-S 1.6.0", "dft-python", "simple-dftd3 1.7"], "r²SCAN+rVV10": {"core_hours": 439.24, "card_hours": 0.11}, "rev-vdW-DF2": {"core_hours": 12.39}, "optB88-vdW": {"core_hours": 11.98}, "HSE06-D3(BJ)": {"core_hours": 51.95, "card_hours": 0.09}, "ωB97M-V": {"core_hours": 205.52, "card_hours": 0.23}, "searches, and other runs": {"core_hours": 214.37, "card_hours": 0.21}}}